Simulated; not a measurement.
{"formula": "Ag3AsS4", "space_group": "Pmn2_1", "property": "point defect", "of": {"defect": "P on S's site", "site": ["S", "4b", 0.2294, 0.6592, 0.5839]}, "method": {"name": "r²SCAN supercell at one k-point, searched from several starting structures in PBEsol, corrected for its size, and set against HSE06's band edges", "program": "VASP 6.6.1, with our DFT code for the band edges and the permittivity, and pydefect 0.10.1 for the correction", "known_error": "Twenty-four acceptors' levels were 0.26 eV from measured ones on average, and mostly too deep; formation energies were 0.5 eV off for Schottky and Frenkel pairs, nearly all in halides, and a like calculation of neutral oxygen vacancies was 0.8 eV off."}, "notes": ["Only the nearest neighbours are listed, so longer bonds may be left out.", "The remaining notes are on the crystal's structure and ground state.", "r²SCAN puts Cu's and Ag's filled d levels too high, so such a compound's gap is typically 0.6 to 1.1 eV too narrow, and can close."], "caution": "Some of these results are doubtful; see the notes after them.", "values": {"host_band_gap_eV": 1.56, "stable_charges": [0, -1], "further_charges_may_be_stable": true, "transition_levels": [{"charges": "0/-1", "above_valence_band_eV": 0.98, "below_conduction_band_eV": 0.58}], "formation_energy_with_fermi_level_at_valence_band_top_eV": {"0": 2.59, "-1": 3.58}, "formation_energy_with_fermi_level_in_mid_gap_eV": 2.59, "growth_for_these_energies": {"favours_the_defect": "most", "chemical_potentials_from_elements_at_0_K_eV": {"P": -1.35, "S": -0.02}, "in_equilibrium_with": ["solid Ag₃AsS₃ from the Materials Project", "solid AgAsS₂ from the Materials Project", "solid Ag₃PS₄ from the Materials Project"]}, "unpaired_electrons": {"0": 1, "-1": 0}, "capture_of_a_carrier": {"charge_before": -1, "captures": "hole", "zero_phonon_line_eV": 0.98, "relaxation_energy_eV": 0.2, "mean_phonon_energy_meV": 25, "huang_rhys_factor": 7.7, "classical_barrier_to_nonradiative_capture_eV": 0.79, "emission_peak_if_radiative_eV": 0.79, "emission_width_at_300_K_eV": 0.25}}, "structure": {"cell": {"a": 7.817, "b": 6.987, "c": 6.615}, "sites": [["Ag", "2a", 0, 0.1495, 0], ["Ag", "4b", 0.2327, 0.3096, 0.46], ["As", "2a", 0, 0.8143, 0.4792], ["S", "2a", 0, 0.1029, 0.6101], ["S", "2a", 0, 0.8132, 0.1485], ["S", "4b", 0.2294, 0.6592, 0.5839]], "relaxed_in": "r²SCAN", "starting_structure": "a measured one from the Crystallography Open Database"}, "ground_state": {"method": "r²SCAN", "program": "our DFT code", "energy_above_hull_meV_per_atom": 0, "magnetic_order": "none"}, "notes_on_the_results": {"notes": ["Charges from +3 to −1 were calculated, in a supercell of 48 atoms whose images lie 9.6 Å apart. There, at one mean-value k-point, away from Γ, VASP relaxed 17 defect structures with PBEsol, and then, with r²SCAN, the best at each charge that the defect held. A relaxation stops, often at its first step in the second functional, once it is predicted to gain under 4 meV more in the first or 8 meV in the second, and that gain is counted. One that runs out of steps may have up to 50 meV left. The size correction (after Kumagai and Oba) uses a static permittivity of 9.7 to 10.3 by axis. Of three sites it is on the one that is lowest at a charge of −1, by 0.06 and 0.08 eV in PBEsol. Its other charges were started only there, and on another site its levels may differ.", "Aligned by the mean electrostatic potential, HSE06's valence-band top lies 0.47 eV below r²SCAN's, and its conduction-band bottom 0.25 eV above r²SCAN's, whose gap is 0.84 eV with the supercell's settings. Unless it is said below, a deep level stays put while those edges move, so its depth changes by that edge's shift.", "At a charge of −1, it has 1 As at 2.22 Å and 3 Ag at 2.40 to 2.44 Å, where S had 1 As at 2.21 Å and 3 Ag at 2.51 to 2.58 Å. At a charge of 0, with one unpaired electron and 45% of the atoms' spin on one P and one Ag, it has 1 As at 2.28 Å and 3 Ag at 2.41 to 2.45 Å, where S had 1 As at 2.21 Å and 3 Ag at 2.51 to 2.58 Å. At a charge of +2, with one unpaired electron and 59% of the atoms' spin on one P, two Ag and one S, it has 1 S at 2.18 Å, 1 As at 2.29 Å and 2 Ag at 2.44 to 2.50 Å, where S had 1 As at 2.21 Å and 3 Ag at 2.51 to 2.58 Å, and lies 0.9 Å off the site, and one Ag atom has moved 0.9 Å away from the defect's site.", "At a charge of −1 the defect can capture a hole from the valence-band top, which frees 0.98 eV. The atoms then move, by 3.7 amu^½ Å in mass-weighted distance, and give 0.20 eV to phonons, so the emission peaks at 0.79 eV. Of that relaxation, 0.06 eV is the correction for the cell's size, mostly for the ions' polarisation beyond it. The motion and its forces are only those within the cell. By the forces that set off that motion, the phonons' mean energy is 25 meV, and so the Huang–Rhys factor is 7.7. That makes the band 0.17 eV wide at half its height in the cold, and 0.25 eV at 300 K. The two states' parabolas cross 0.79 eV up, which is the classical barrier to capture without light. Any error in HSE06's gap passes into these energies. Stiff modes rule the phonons' mean energy, so the Huang–Rhys factor is a lower bound. In our tests in GaN, this method's emission peaks were 0.15 to 0.9 eV too low.", "These further numbers aren't settled. At a charge of 0 the search for a trapped hole found one that is bound by 0.83 eV, but only 24% of it lies on its leading atom. The distortion that traps the hole costs 0.18 eV, so that its light would peak at 0.55 eV.", "The energy at a charge of +2 turns on whether one of its orbitals shifts with a band edge from r²SCAN to HSE06, so neither that nor its levels are settled. Whether a charge more positive than 0 is stable isn't known, since that turns on an energy that this method can't give.", "These numbers aren't settled, and are only for information. With the Fermi level at the valence-band top, the formation energy came out at 3.55 eV at a charge of +3, 2.46 eV at +2 and 2.54 eV at +1. Counted from the valence-band top, the runs put the level (+2/0) at 0.07 eV."]}, "run_times": {"this_property": ["Our DFT code, r²SCAN single point (16 atoms, 36 k-points): 10 s on 4 vCPUs (AMD EPYC).", "Our DFT code, HSE06 single point with band energies (16 atoms, 54 k-points, bands at 2 k-points): 3.8 min on 16 vCPUs (AMD EPYC).", "Our DFT code, r²SCAN single point with band energies (16 atoms, 54 k-points, bands at 4 k-points): 17 s on 4 vCPUs (AMD EPYC).", "Our DFT code, r²SCAN DFPT Γ-point phonons, permittivity and Born charges with their ground state (16 atoms, 72 k-points, 294-point k-mesh for the density and further k-points of its own for the field's response): 5.4 min on 16 vCPUs (AMD EPYC).", "pydefect, finite-size charge corrections, 26 runs: 1 to 3 s each on 4 vCPUs (AMD EPYC), summing to 57 s.", "Its runs, timed or not, include those on the perfect crystal, and any on an element, but not those behind its hull of competing phases."]}}